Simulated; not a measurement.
{"formula": "CaAgIn2Br5", "space_group": "Cmc2_1", "property": "electric field gradients and quadrupole couplings", "method": {"name": "r²SCAN+rVV10", "program": "dft", "known_error": "In our tests on 74 crystals, 83 quadrupole couplings of various elements lay typically 10% from the measured ones, and within 25% four times in five, though small ones can be far off."}, "notes": ["The gradients are for atoms at rest. Vzz is the tensor's principal value of largest size. A coupling is the size of eQVzz/h, for the isotope's tabulated quadrupole moment Q (Stone, IAEA, INDC(NDS)-0833, 2021). A site's number counts its element's sites in the structure's order.", "Spin–orbit coupling is left out, which can move the gradients at and beside In. In our tests it moved some heavy elements' by next to nothing, and Bi's in Bi₂Se₃ by over half.", "The remaining notes are on the crystal's structure and ground state.", "r²SCAN+rVV10 puts Cu's and Ag's filled d levels too high, so such a compound's gap is typically 1 to 2 eV too narrow, and can close."], "caution": "Some of these results are doubtful; see the notes after them.", "values": {"sites": {"Ag": {"Vzz_1e21_V_per_m2": 8.38, "asymmetry": 0.56}, "Ca": {"Vzz_1e21_V_per_m2": 0.63, "asymmetry": 0.5, "isotope": "43Ca", "quadrupole_coupling_size_MHz": 0.623, "highest_NQR_line_MHz": 0.13}, "In1": {"Vzz_1e21_V_per_m2": 3.31, "asymmetry": 0.25, "isotope": "115In", "quadrupole_coupling_size_MHz": 61.8, "highest_NQR_line_MHz": 10.2}, "In2": {"Vzz_1e21_V_per_m2": 2.72, "asymmetry": 0.8, "isotope": "115In", "quadrupole_coupling_size_MHz": 50.9, "highest_NQR_line_MHz": 8.02}, "Br1": {"Vzz_1e21_V_per_m2": 6.69, "asymmetry": 0.32, "Vzz_axis": "towards a neighbouring Ag", "isotope": "79Br", "quadrupole_coupling_size_MHz": 49.9, "highest_NQR_line_MHz": 25.4}, "Br2": {"Vzz_1e21_V_per_m2": 2.97, "asymmetry": 0.14, "Vzz_axis": "at 81° to its shortest bond (to Ca)", "isotope": "79Br", "quadrupole_coupling_size_MHz": 22.2, "highest_NQR_line_MHz": 11.1}, "Br3": {"Vzz_1e21_V_per_m2": -2.98, "asymmetry": 0.79, "Vzz_axis": "at 49° to its shortest bond (to Ca)", "isotope": "79Br", "quadrupole_coupling_size_MHz": 22.2, "highest_NQR_line_MHz": 12.2}, "Br4": {"Vzz_1e21_V_per_m2": -5.77, "asymmetry": 0.53, "Vzz_axis": "at 77° to its shortest bond (to Ca)", "isotope": "79Br", "quadrupole_coupling_size_MHz": 43.1, "highest_NQR_line_MHz": 22.5}, "Br5": {"Vzz_1e21_V_per_m2": 6.13, "asymmetry": 0.69, "Vzz_axis": "along a", "isotope": "79Br", "quadrupole_coupling_size_MHz": 45.8, "highest_NQR_line_MHz": 24.6}}}, "structure": {"cell": {"a": 4.304, "b": 18.565, "c": 13.802}, "sites": [["Ag", "4a", 0, 0.0413, 0], ["Ca", "4a", 0, 0.2951, 0.4165], ["In", "4a", 0, 0.3733, 0.1153], ["In", "4a", 0, 0.3934, 0.7558], ["Br", "4a", 0, 0.0093, 0.6749], ["Br", "4a", 0, 0.1398, 0.4287], ["Br", "4a", 0, 0.1937, 0.0587], ["Br", "4a", 0, 0.2127, 0.776], ["Br", "4a", 0, 0.4507, 0.388]], "relaxed_in": "r²SCAN+rVV10", "starting_structure": "a calculated one from the Alexandria database"}, "ground_state": {"method": "r²SCAN+rVV10", "program": "dft", "energy_above_hull_meV_per_atom": 64, "magnetic_order": "none"}, "notes_on_the_results": {"notes": ["By Löwdin's projections, Br1's p orbital along the axis of Vzz holds 1.80 electrons, and the two across it 1.78 each on average; Br4's p orbital along the axis of Vzz holds 1.84 electrons, and the two across it 1.80 each on average; Br5's p orbital along the axis of Vzz holds 1.81 electrons, and the two across it 1.84 each on average. These counts move charge from anions to cations, so they compare only between sites with like neighbours, and to about 0.03 electron. In our tests an imbalance of under 0.2 electron followed the gradient poorly.", "Where the asymmetry is near 1, Vzz's sign and axis say little."]}, "run_times": {"this_property": ["r²SCAN+rVV10 single point with electric field gradients (18 atoms, 80 k-points): 20 s on 16 vCPUs (Intel Xeon).", "r²SCAN+rVV10 single point (18 atoms, 80 k-points): 35 s on 16 vCPUs (Intel Xeon).", "Together these used 15 vCPU-minutes."]}}